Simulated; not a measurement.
{"formula": "Y2Si2O7", "space_group": "P2_1/c", "property": "point defect", "of": {"defect": "As on Si's site"}, "method": {"name": "HSE06 supercell at one k-point, with the atoms held where r²SCAN left them after a search in PBEsol, and corrected for its size", "program": "VASP 6.6.1, with our DFT code for the band gap and the permittivities, and pydefect 0.10.1 for the correction", "known_error": "Twenty donors' levels were 0.13 eV from measured ones on average, but the eight deeper than 0.1 eV were 0.3 off and the worst 1.2."}, "notes": ["Charges from +1 to −3 were calculated, in a supercell of 88 atoms whose images lie 10.4 Å apart. There, at one mean-value k-point, away from Γ, VASP relaxed 18 defect structures with PBEsol, and then, with r²SCAN, the best at each charge that the defect held. A relaxation stops, often at its first step in the second functional, once it is predicted to gain under 4 meV more in the first or 8 meV in the second, and that gain is counted. One that runs out of steps may have up to 50 meV left. The size correction (after Kumagai and Oba) uses a static permittivity of 8.5 to 10.3 by axis.", "Only the nearest neighbours are listed, so longer bonds may be left out.", "The remaining notes are on the crystal's structure and ground state.", "The gap in r²SCAN is typically 20 to 30% too narrow, by our tests."], "caution": "Some of these results are doubtful; see the notes after them.", "structure": {"cell": {"a": 4.701, "b": 10.852, "c": 5.595, "beta": 96.09}, "sites": [["Y", "4e", 0.388, 0.1507, 0.5927], ["Si", "4e", 0.1405, 0.6118, 0.3566], ["O", "2a", 0, 0, 0], ["O", "4e", 0.1178, 0.2019, 0.2512], ["O", "4e", 0.2946, 0.5513, 0.135], ["O", "4e", 0.3771, 0.6823, 0.5399]], "relaxed_in": "r²SCAN", "starting_structure": "a calculated one from the Materials Project"}, "values": {"host_band_gap_eV": 6.73, "stable_charges": [1, -1, -3], "transition_levels": [{"charges": "+1/-1", "above_valence_band_eV": 3.91, "below_conduction_band_eV": 2.82}, {"charges": "-1/-3", "above_valence_band_eV": 5.89, "below_conduction_band_eV": 0.84}]}, "ground_state": {"method": "r²SCAN", "program": "our DFT code", "energy_above_hull_meV_per_atom": 0, "magnetic_order": "none"}, "notes_on_the_results": {"notes": ["VASP then ran HSE06 on five of the defect's structures and on the perfect cell, with the atoms held. Those are the states that were stable in r²SCAN or might become so, and the hybrid hasn't tested any other charge. The valence-band top is the perfect cell's highest level, moved by r²SCAN's step from its k-point to the true top, and the gap of 6.7 eV is HSE06's by our DFT code.", "As the Fermi level rises through the gap, the defect's charge goes from +1 to −1, then −3. (+1/−1) lies 3.91 eV above the valence-band top and 2.82 eV below the conduction-band bottom. It takes more than one electron at once (negative U), and there the charge 0 lies 0.42 eV higher. (−1/−3) lies 5.89 eV above the valence-band top and 0.84 eV below the conduction-band bottom. It takes more than one electron at once (negative U), and there the charge −2 lies 0.62 eV higher.", "Counting from the valence-band top, the study from r²SCAN's energies, in the same gap, has (+1/−1) at 3.79 eV; (−1/−3) at 5.78 eV.", "At a charge of +1, it has 4 O at 1.68 to 1.70 Å, where Si had 4 O at 1.63 Å. At a charge of −1, it has 4 O at 1.79 to 2.02 Å, where Si had 4 O at 1.63 Å, and lies 0.4 Å off the site, and one O atom has moved 1.1 Å off its site. At a charge of −3, it has 2 O at 1.81 to 1.87 Å, where Si had 4 O at 1.63 Å (of which 2 O are now 3.08 to 3.13 Å away), and lies 1.2 Å off the site, and one O atom has moved 1.7 Å away from the defect's site.", "HSE06 often makes so wide a gap too narrow, by a few tenths of an eV or, in the widest, by over 2 eV, so levels may lie further from one edge or both than is given, and one just inside the true gap may be missed.", "Another form of this crystal is 1 meV per atom lower, so this one may be unstable to a distortion that this supercell can't hold."]}, "run_times": {"this_property": ["Our DFT code, r²SCAN single point (22 atoms, 40 k-points): 12 s on 4 vCPUs (Intel Xeon 6975P-C).", "Our DFT code, HSE06 single point with band energies (22 atoms, 20 k-points, bands at 3 k-points): 71 s on 16 vCPUs (AMD EPYC).", "Our DFT code, r²SCAN single point with band energies (22 atoms, 72 k-points, bands at 4 k-points): 15 s on 4 vCPUs (AMD EPYC).", "Our DFT code, r²SCAN DFPT Γ-point phonons, permittivity and Born charges with their ground state (22 atoms, 40 k-points, further k-points of its own for the field's response): 2.4 min on 4 vCPUs (Intel Xeon 6975P-C).", "pydefect, finite-size charge corrections, 23 runs: 2 to 4 s each on 4 vCPUs, summing to 66 s.", "Its runs, timed or not, include those on the perfect crystal, and the semilocal search for the defect's structures."]}}